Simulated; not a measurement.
{"formula": "Pt2NiSi", "space_group": "Fmmm", "property": "electric field gradients and quadrupole couplings", "method": {"name": "r²SCAN", "program": "our DFT code", "known_error": "These runs use's own PAW data, which differ from the ground state's."}, "notes": ["The gradients are for atoms at rest. Vzz is the tensor's principal value of largest size. A coupling is the size of eQVzz/h, for the isotope's tabulated quadrupole moment Q (Stone, IAEA, INDC(NDS)-0833, 2021). A site's number counts its element's sites in the structure's order.", "Spin–orbit coupling is left out, which can move the gradients at and beside Pt. In our tests it moved some heavy elements' by next to nothing, and Bi's in Bi₂Se₃ by over half."], "caution": "Some of these results are doubtful; see the notes after them.", "structure": {"cell": {"a": 7.28, "b": 7.528, "c": 7.758}, "sites": [["Pt", "8f", 0.25, 0.25, 0.25], ["Pt", "8g", 0.1896, 0, 0], ["Ni", "8h", 0, 0.3176, 0], ["Si", "8i", 0, 0, 0.2604]], "relaxed_in": "r²SCAN", "starting_structure": "a calculated one from the Alexandria database"}, "values": {"sites": {"Pt1": {"Vzz_1e21_V_per_m2": -17.0, "asymmetry": 0.47, "Vzz_axis": "along c"}, "Pt2": {"Vzz_1e21_V_per_m2": -12.3, "asymmetry": 0.74, "Vzz_axis": "along b"}, "Ni": {"Vzz_1e21_V_per_m2": -5.22, "asymmetry": 0.85, "isotope": "61Ni", "quadrupole_coupling_size_MHz": 20.5, "highest_NQR_line_MHz": 11.4}, "Si": {"Vzz_1e21_V_per_m2": -2.5, "asymmetry": 0.45}}}, "ground_state": {"method": "r²SCAN", "program": "our DFT code", "energy_above_hull_meV_per_atom": 72, "magnetic_order": "none"}, "notes_on_the_results": {"notes": ["By Löwdin's projections in our DFT code, Pt1's d orbitals hold 9.01 electrons, and dxy + dx²−y² − (dxz + dyz)/2 − dz² is −0.07, with z along the axis of Vzz; Pt2's d orbitals hold 9.01 electrons, and dxy + dx²−y² − (dxz + dyz)/2 − dz² is −0.11, with z along the axis of Vzz. These counts move charge from anions to cations, so they compare only between sites with like neighbours, and to about 0.03 electron. A positive imbalance makes Vzz more positive, but uneven p orbitals, which aren't counted, often outweigh it.", "The gradient at Pt1 and Pt2 is what is left of large parts that cancel.", "The gradient at Ni is less sure than the known error says. In our repeats of gradients over 0.3 × 10²¹ V/m² that passed our other checks, our DFT code's and VASP's sizes differed by over a quarter at 17 of 48 sites of Ni, against 4% of the sites of most other elements.", "At Ni and Si, a coarser mesh of k-points may change the gradient by up to a quarter, or by 0.04 × 10²¹ V/m² where it is small.", "We haven't compared a gradient at Pt1 and Pt2 with measurement, so the known error doesn't cover it.", "Where the asymmetry is near 1, Vzz's sign and axis say little."]}, "run_times": {"this_property": ["Our DFT code, r²SCAN single point with electric field gradients (8 atoms, 16×16×16 k-mesh): 1.8 min on 4 vCPUs (Intel Xeon).", "Our DFT code, r²SCAN single point with electric field gradients on a coarser k-mesh as a check (8 atoms, 12×12×12 k-mesh): 29 s on 4 vCPUs (Intel Xeon).", "Our DFT code, r²SCAN single point (8 atoms, 784 k-points): 26 s on 4 vCPUs (AMD EPYC).", "Together these used 11 vCPU-minutes."]}}